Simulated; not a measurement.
{"formula": "ScI3", "space_group": "R-3", "property": "band gap under pressure", "method": {"name": "r²SCAN+rVV10, from cells of slightly less and more volume with the shape and atoms relaxed, at 0 K", "program": "dft", "known_error": "In our tests of r²SCAN on nine mostly stiff crystals without moments, the gap's dE/d ln V was on average 1.0 eV from the measured one and its dE/dP 7 meV per GPa, though a soft crystal's error per GPa can be many times that."}, "notes": ["Its molecules, chains or layers are only weakly bound to one another, so the modulus, and any slope per GPa, is rough.", "The slopes leave out spin–orbit coupling, which can change them.", "The remaining notes are on the crystal's structure and ground state.", "The gap of a halide in r²SCAN+rVV10 is typically 25 to 35% too narrow, by our tests.", "With spin–orbit coupling a gap in r²SCAN+rVV10 is usually too narrow, so it needn't be nearer the real one than the gap without."], "structure": {"cell": {"a": 7.173, "c": 20.402}, "sites": [["Sc", "6c", 0, 0, 0.1664], ["I", "18f", 0.0007, 0.3459, 0.4182]], "relaxed_in": "r²SCAN+rVV10", "starting_structure": "a calculated one from the Materials Cloud three-dimensional crystals database, as copied in the data set Massive Atomic Diversity"}, "values": {"gap_slope_with_pressure_meV_per_GPa": -220, "gap_slope_with_log_volume_eV": 3.1, "least_direct_gap_slope_with_log_volume_eV": 1.05, "hydrostatic_bulk_modulus_GPa": 14.1}, "ground_state": {"method": "r²SCAN+rVV10", "program": "dft", "energy_above_hull_meV_per_atom": 0, "band_gap_eV": 2.32, "band_gap_with_spin_orbit_eV": 1.97, "magnetic_order": "none"}, "notes_on_the_results": {"notes": ["With 2% less and more volume (steps of 0.02 in ln V), and the shape and atoms relaxed, the pressure changes by +0.31 and −0.26 GPa, which is a bulk modulus of 14.1 GPa. Each 1% of volume changes a by 0.24% and c by 0.51%.", "The r²SCAN+rVV10 gap changes by −65 meV when squeezed and by +59 meV when stretched, so dE/d ln V is 3.10 eV and dE/dP is −219.7 meV per GPa.", "The least direct gap changes by −21 meV when squeezed and by +21 meV when stretched, so its dE/d ln V is 1.05 eV and its dE/dP is −74.6 meV per GPa."]}, "run_times": {"this_property": ["r²SCAN+rVV10 relaxation in a fixed cell, 5 runs (8 atoms, 162 k-points): from 7 s (1 step) to 11 s (3 steps) on 16 vCPUs, summing to 48 s.", "r²SCAN+rVV10 single point with band energies, 3 runs (8 atoms, 50 k-points, bands at 15 k-points): 10 to 11 s each on 4 vCPUs (AMD EPYC), summing to 32 s.", "Together these used 15 vCPU-minutes."]}}